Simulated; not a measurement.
{"formula": "BiVO4", "space_group": "I4_1/amd", "property": "effective masses", "method": {"name": "r²SCAN without spin–orbit coupling or phonons, as the bare bands' conductivity masses, averaged over each edge's carriers at 300 K", "program": "The DFT code and BoltzTraP2 26.3.1", "known_error": "Without spin–orbit coupling, masses in compounds of Tl, Pb, Bi, Po or At can be far off, and in our tests on two lead chalcogenides were about four times the measured ones or more."}, "notes": ["A carrier's mass is the harmonic mean over directions.", "The distance to the next band is the least at one k-point, among the states within 0.1 eV of the edge.", "Spin–orbit coupling on its heavy atoms can change the masses markedly.", "Coordinates of k are in the reciprocal axes of the conventional cell.", "The remaining notes are on the crystal's structure and ground state.", "With spin–orbit coupling a gap in r²SCAN is usually too narrow, so it needn't be nearer the real one than the gap without."], "structure": {"origin_choice": 2, "cell": {"a": 7.303, "c": 6.441}, "sites": [["Bi", "4a", 0, 0.75, 0.125], ["V", "4b", 0, 0.25, 0.375], ["O", "16h", 0, 0.069, 0.2059]], "relaxed_in": "r²SCAN", "starting_structure": "a measured one from the Crystallography Open Database"}, "values": {"electron_mass_mₑ": 1.4, "electron_masses_by_direction_mₑ": {"in the ab plane": 5.9, "along c": 0.56}, "electron_density_of_states_mass_mₑ": 6.4, "effective_density_of_conduction_states_at_300_K_per_cm3": 4e+20, "conduction_bottom_at": "near k = (0.02, 0, 0.66)", "distance_to_the_next_conduction_band_eV": 0.34, "hole_mass_mₑ": 0.88, "hole_masses_by_direction_mₑ": {"in the ab plane": 1.9, "along c": 0.42}, "hole_density_of_states_mass_mₑ": 1.7, "effective_density_of_valence_states_at_300_K_per_cm3": 5.5e+19, "valence_top_at": "near k = (0.02, 0, 0.66)", "distance_to_the_next_valence_band_eV": 0.69}, "ground_state": {"method": "r²SCAN", "program": "dft", "energy_above_hull_meV_per_atom": 0, "magnetic_order": "none"}, "notes_on_the_results": {"notes": ["The remaining notes are on the crystal's structure and ground state.", "Without spin–orbit coupling, a wide gap in r²SCAN of an oxide of Bi is typically within about 10% of the measured edge of absorption."]}, "run_times": {"this_property": ["r²SCAN single point with band energies, 2 runs (12 atoms, 4×4×4 k-mesh): 4 s (bands at 40 k-points) and 4 s (bands at 1 k-point) on 4 vCPUs (AMD EPYC).", "r²SCAN single point with band energies, 4 runs (12 atoms, 4×4×4 k-mesh): from 8 s (bands at 175 k-points) to 15 s (bands at 249 k-points) on 16 vCPUs (AMD EPYC), summing to 44 s.", "BoltzTraP2, band interpolation and Boltzmann transport (12 atoms, 4 bands, 440 irreducible k-points): 4 s on 4 vCPUs (Intel Xeon).", "Together these used 13 vCPU-minutes."]}}